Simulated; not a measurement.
{"formula": "Ca6FeN5", "space_group": "P6_3/mcm", "property": "electric field gradients and quadrupole couplings", "method": {"name": "r²SCAN", "program": "dft", "known_error": "In our tests on 74 crystals, none a known magnet or with a U, 83 quadrupole couplings lay typically 10% from the measured ones, but small ones can be far off, and in four salts with nearly degenerate d orbitals Fe's Mössbauer splittings were mostly 1.6 to 3 times too large."}, "notes": ["The gradients are for atoms at rest. Vzz is the tensor's principal value of largest size. A coupling is the size of eQVzz/h, for the isotope's tabulated quadrupole moment Q (Stone, IAEA, INDC(NDS)-0833, 2021). A site's number counts its element's sites in the structure's order.", "The remaining notes are on the crystal's structure and ground state.", "r²SCAN can choose the wrong magnetic order, or give one to a crystal that really has none."], "caution": "The crystal's structure or ground state is in some doubt; see the notes after the results.", "structure": {"cell": {"a": 6.213, "c": 12.179}, "sites": [["Ca", "12k", 0.3996, 0, 0.1208], ["Fe", "2a", 0, 0, 0.25], ["N", "4d", "1/3", "2/3", 0], ["N", "6g", 0.7122, 0, 0.25]], "relaxed_in": "r²SCAN", "starting_structure": "a calculated one from the Materials Project"}, "values": {"sites": {"Ca": {"Vzz_1e21_V_per_m2": 3.86, "asymmetry": 0.2, "isotope": "43Ca", "quadrupole_coupling_size_MHz": 3.81, "highest_NQR_line_MHz": 0.814}, "Fe": {"Vzz_1e21_V_per_m2": -7.29, "asymmetry": 0.29}, "N1": {"Vzz_1e21_V_per_m2": -0.84, "asymmetry": 0.27, "Vzz_axis": "at 55° to its shortest bond (to Ca)", "isotope": "14N", "quadrupole_coupling_size_MHz": 0.413, "highest_NQR_line_MHz": 0.338}, "N2": {"Vzz_1e21_V_per_m2": -2.29, "asymmetry": 0.61, "Vzz_axis": "at right angles to c", "isotope": "14N", "quadrupole_coupling_size_MHz": 1.13, "highest_NQR_line_MHz": 1.02}}}, "ground_state": {"method": "r²SCAN", "program": "dft", "energy_above_hull_meV_per_atom": 0, "magnetic_order": "antiferromagnetic"}, "notes_on_the_results": {"notes": ["By Löwdin's projections, N1's p orbital along the axis of Vzz holds 1.47 electrons, and the two across it 1.45 each on average; N2's p orbital along the axis of Vzz holds 1.48 electrons, and the two across it 1.43 each on average. These counts move charge from anions to cations, so they compare only between sites with like neighbours, and to about 0.03 electron. So small an imbalance says little about the gradient.", "The gradients are those of the magnetic state, whose order, uneven filling of the orbitals or slight distortion can give a site a gradient or an asymmetry that the structure's symmetry forbids. Where it makes a site's atoms differ, the largest is given. Vzz runs from −2.29 to −1.76 at N2 and from +3.43 to +3.86 at Ca. An NQR line leaves out the hyperfine field of that order, which would split it.", "The remaining notes are on the crystal's structure and ground state.", "A distortion to a lower symmetry strains the crystal by up to 0.7% and shifts atoms by up to 0.09 Å, which is averaged out in the structure that is given.", "Without a U, the gap in r²SCAN of a compound with moments on an open d shell can be several times too narrow."]}, "run_times": {"this_property": ["r²SCAN single point with electric field gradients (48 atoms, 54 k-points, spin-polarised): 1.8 min on 16 vCPUs (AMD EPYC).", "r²SCAN single point (48 atoms, 54 k-points, spin-polarised): 2.5 min on 16 vCPUs (Intel Xeon).", "Together these used 69 vCPU-minutes."]}}